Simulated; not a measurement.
{"formula": "Na2Sn2S3", "space_group": "Cm", "property": "one free layer's structure and bands, and the energy to peel it off the crystal", "method": {"name": "r²SCAN+rVV10", "program": "dft", "known_error": "In our tests its exfoliation energies lay within the wide scatter of measurements for three crystals and 35% under the one measurement for a fourth, the gaps of 11 monolayers were on average a fifth narrower than tunnelling spectra give on a substrate (which itself narrows them), and the ionisation energies of three dichalcogenides were within 0.15 eV of the usual values on a substrate, so that with the narrow gaps their affinities came out 0.4 to 0.6 eV too large, while wide-gap BN's ionisation energy was 1.5 eV too small."}, "notes": ["A layer's two faces differ, and the crystal's layers all point one way, so the free layer's energy includes that of the field across it, which the crystal lacks.", "The layer is polar, so its ionisation energies and affinities are for its lower face and then its upper one, by the heights in its structure.", "The layer's values leave out spin–orbit coupling.", "The layer was relaxed with about 14 Å of vacuum between its images, keeping its symmetry, and wasn't tested for distortions or unstable vibrations. Its cell is converged to about 0.3% by its stress, with any steps made between relaxations in fixed cells.", "The space group and the ground state are the bulk crystal's, as are the sizes of the errors in the later notes, though their warnings about the method hold for the layer too.", "The remaining notes are on the crystal's structure and ground state.", "The gap in r²SCAN+rVV10 is typically 20 to 30% too narrow, by our tests."], "caution": "Some of these results are doubtful; see the notes after them.", "values": {"exfoliation_energy_meV_per_Å2": 30.9, "exfoliation_energy_meV_per_atom": 89, "exfoliation_energy_without_relaxing_the_layer_meV_per_Å2": 38.4, "layer_band_gap_eV": 2.1, "layer_gap_is_direct": true, "layer_valence_top_at": "M", "layer_conduction_bottom_at": "M", "layer_ionisation_energy_eV": [5.58, 4.28], "layer_electron_affinity_eV": [3.48, 2.18], "layer_step_in_vacuum_level_eV": 1.3, "layer_magnetic_order": "none", "layer_thickness_between_outermost_nuclei_Å": 6.43, "layer_strain_when_freed_percent": {"least": -0.2, "greatest": 1.0}, "layer_spacing_in_the_crystal_Å": 8.75, "shortest_contact_between_layers_Å": 3.36}, "structure": {"free_layer": {"layer_group_in_its_standard_setting": "cm11", "cell": {"a": 6.863, "b": 6.863, "gamma": 119.95}, "columns": ["element", "x", "y", "height_Å"], "atoms": [["Na", 0.6683, 0.9875, -0.316], ["Na", 0.9875, 0.6683, -0.316], ["Na", 0.3913, 0.3913, -0.313], ["Na", 0.0451, 0.0451, 2.522], ["Sn", 0.0132, 0.3339, -3.213], ["Sn", 0.3339, 0.0132, -3.213], ["Sn", 0.3792, 0.7116, 3.213], ["Sn", 0.7116, 0.3792, 3.213], ["S", 0.3121, 0.6797, -1.901], ["S", 0.6797, 0.3121, -1.901], ["S", 0.0538, 0.0538, -1.643], ["S", 0.6672, 0.6672, 1.767], ["S", 0.0452, 0.424, 1.827], ["S", 0.424, 0.0452, 1.827]], "relaxed_in": "r²SCAN+rVV10"}, "bulk_crystal": {"cell": {"a": 6.882, "b": 11.765, "c": 8.971, "beta": 102.83}, "sites": [["Na", "2a", 0, 0, 0], ["Na", "2a", 0.2448, 0, 0.6477], ["Na", "4b", 0.0277, 0.3385, 0.0011], ["Sn", "4b", 0.2326, 0.3365, 0.6263], ["Sn", "4b", 0.2948, 0.1605, 0.3462], ["S", "2a", 0.3732, 0, 0.1761], ["S", "2a", 0.642, 0, 0.7958], ["S", "4b", 0.1002, 0.1825, 0.7804], ["S", "4b", 0.4273, 0.3176, 0.2057]], "relaxed_in": "r²SCAN+rVV10", "starting_structure": "a guess, made by putting other elements into another crystal's structure, and relaxing or resizing it with learned potentials"}}, "ground_state": {"method": "r²SCAN+rVV10", "program": "dft", "energy_above_hull_meV_per_atom": 10, "magnetic_order": "none"}, "notes_on_the_results": {"notes": ["Where the edges lie is less sure than the gap, since other valleys may come close.", "The layer's gap in HSE06 isn't given, since that is set up only for a layer with a gap of its own whose two faces' vacuum levels differ by under 0.5 eV.", "In the DFT code's r²SCAN+rVV10, with no dipole correction, the layer's gap is 2.23 eV with spin–orbit coupling and 2.24 eV without. Without the dipole correction, the field of the layer's images can move both these results, so neither can be set against the 2.10 eV that it has with that correction.", "The gap with spin–orbit coupling isn't given as a value, since its run lacks a dipole correction.", "The shortest contact between the crystal's layers is Sn–Sn, which may be partly a chemical bond, unlike those in the van der Waals crystals of our tests.", "The remaining notes are on the crystal's structure and ground state.", "The crystal's relaxation began in space group P1 with 14 atoms in the primitive cell, and ended within 0.03 Å of the higher symmetry of space group Cm.", "Learned potentials relaxed some other structures of this formula and put them higher, and DFT didn't calculate them, so one may still be lower."]}, "run_times": {"this_property": ["r²SCAN+rVV10 single point, 12 runs (14 atoms, 4×4×4 k-mesh): 6 to 25 s each on 16 vCPUs (AMD EPYC), summing to 2.0 min.", "r²SCAN+rVV10 single point, 3 runs (14 atoms, cell with vacuum): from 17 s (16 k-points) to 27 s (9 k-points) on 4 vCPUs, summing to 71 s.", "r²SCAN+rVV10 relaxation in a fixed cell, 4 runs (14 atoms, 16 k-points, cell with vacuum): from 14 s (6 steps) to 21 s (5 steps) on 16 vCPUs, summing to 71 s.", "r²SCAN+rVV10 single point with band energies, 4 runs (14 atoms, cell with vacuum): from 8 s (12 k-points, bands at 10 k-points) to 19 s (16 k-points, bands at 39 k-points) on 16 vCPUs, summing to 54 s.", "r²SCAN+rVV10+SOC single point with band energies (14 atoms, 9 k-points, bands at 9 k-points, cell with vacuum): 13 s on 16 vCPUs (AMD EPYC).", "Together these used 74 vCPU-minutes."]}}